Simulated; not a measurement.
{"formula": "CdIrBr6", "space_group": "C2/m", "property": "refractive index and optical absorption", "method": {"name": "r²SCAN+rVV10 by independent particles, moved to HSE06's gap, without excitons, local fields, phonons or spin–orbit coupling", "program": "dft", "known_error": "We have no test on magnets, and in our tests on 54 other crystals with direct gaps over 1.2 eV, it missed the refractive index measured below the gap by 3% on average."}, "notes": ["Spin–orbit coupling, which is left out, may change the gap and this spectrum.", "The onsets share the error of HSE06's gap. In our one test on a magnet of a 4d or 5d metal HSE06's gap was about 2 eV wider than the measured one, and in 44 magnetic insulators of 3d metals it missed by 0.7 eV on average.", "The remaining notes are on the crystal's structure and ground state.", "Without a U, the gap in r²SCAN+rVV10 of a compound with moments on an open d shell can be several times too narrow.", "The magnetic orders were compared without spin–orbit coupling, which is strong on Ir, and can change which is lowest.", "r²SCAN+rVV10 can choose the wrong magnetic order, or give one to a crystal that really has none."], "caution": "Some of these results are doubtful; see the notes after them.", "structure": {"cell": {"a": 8.021, "b": 10.041, "c": 6.817, "beta": 109.26}, "sites": [["Cd", "2a", 0, 0, 0], ["Ir", "2c", 0, 0, 0.5], ["Br", "4i", 0.2677, 0, 0.4028], ["Br", "8j", 0.1264, 0.1731, 0.7719]], "relaxed_in": "r²SCAN+rVV10", "starting_structure": "a calculated one from the Alexandria database"}, "values": {"refractive_index_at_long_wavelengths": 2.5, "electronic_permittivity": 6.25, "refractive_index_at_589_nm": 1.82, "refractive_index_at_589_nm_by_polarisation": {"at 22° from a": 1.76, "along b": 1.67, "at 42° from c": 2.17}, "birefringence_at_long_wavelengths": 0.475, "birefringence_at_589_nm": 0.499, "abbe_number": null, "onset_of_direct_absorption_at_1_per_μm_eV": 1.11, "onset_above_band_gap_eV": 0.0, "onset_of_direct_absorption_at_10_per_μm_eV": 1.27, "direct_absorption_at_589_nm_per_μm": 17, "efficiency_of_an_ideal_solar_cell_0.5_μm_thick_by_direct_absorption_percent": 32.5}, "ground_state": {"method": "r²SCAN+rVV10", "program": "dft", "energy_above_hull_meV_per_atom": 100, "magnetic_order": "antiferromagnetic", "kind_of_order_is_decided_in_this_method": false}, "notes_on_the_results": {"notes": ["Every transition is moved up by 0.90 eV, which makes the least direct gap 1.11 eV, as in HSE06. That is also its band gap.", "The transition across r²SCAN+rVV10's least direct gap is forbidden or nearly so: its Kane energy 2|p|²/m is under 0.01 eV. No transition at that point up to 3.0 eV higher has a mean Kane energy of 1 eV.", "Some polarisation reaches 1 per μm at 1.11 eV, and at 1.33 eV all of them do, a spread of 0.22 eV. The first polarisation lies at 4° from a and the last nearly perpendicular to the ab plane, 88° apart.", "Up to 8 eV, the mean ε₂, smoothed by 0.1 eV, has peaks of 5.9 at 1.5 eV, 4.5 at 4.2 eV, 4.6 at 5.2 eV and 3.6 at 6.4 eV.", "Light of 589 nm lies above the direct gap, so the index there is the real part of a complex one, which we haven't tested and which can change fast with the wavelength. The mean index doesn't rise from 656 nm to 486, where it is 1.85 and 1.69, so it has no Abbe number.", "Sunlight (AM1.5G) offers 44.0 mA/cm² above the band gap of 1.11 eV, of which a film 500 nm thick on a mirror, with no reflection at its front, absorbs 43.1. With only the radiative loss of a perfect absorber with that gap, a film's efficiency would be 32.5%. That is as uncertain as the absorption near the edge.", "The shift exceeds the gap that it corrects, so the strength of the absorption near the edge is uncertain. Where that absorption is strong, the index is uncertain too, even at long wavelengths. In a magnet one shift for all transitions is crude, and those within an ion's own shell, which colour many such crystals, are missing. Local fields would lower the index and the absorption most for light polarised perpendicular to its chains. If p, d or f levels of Ir form a band edge, spin–orbit coupling mixes them, which can brighten a weak or forbidden transition, though not one that parity forbids, and can shrink the spread between polarisations.", "The remaining notes are on the crystal's structure and ground state.", "Started from a learned potential's guess instead, DFT relaxes the crystal into another form, with space group C2/m and 29.59 Å³ per atom, which is 19 meV per atom lower, and which the energy above the hull doesn't count.", "The magnetic order is undecided, since the lowest states are too close to rank with confidence.", "The gap depends on the order: in r²SCAN+rVV10 and on the same k-points, another state, with a net moment of 1.0 μB per formula unit, has a gap that is 0.07 eV narrower."]}, "run_times": {"this_property": ["HSE06 single point with band energies (16 atoms, 18 k-points, bands at 4 k-points, spin-polarised): 66 s on 16 vCPUs (Intel Xeon).", "r²SCAN+rVV10 single point with independent-particle optics (16 atoms, 100 k-points, 50-point k-mesh for the optics, 179 bands, k·p interpolation between the k-points, spin-polarised): 89 s on 16 vCPUs (Intel Xeon).", "r²SCAN+rVV10 single point with independent-particle optics (16 atoms, 100 k-points, 1 k-point for the optics, 32 empty bands, spin-polarised): 40 s on 16 vCPUs (Intel Xeon).", "Together these used 52 vCPU-minutes."]}}